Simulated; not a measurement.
{"formula": "Ag2HgGeTe3S", "space_group": "Cm", "property": "surface energy and band edges", "of": {"face": "(1 1 -1)", "terminations": ["half a plane of Te, with Ge at 0.55 Å beneath it as cut", "half a plane of Te, with Ag at 1.45 Å beneath it as cut"]}, "method": {"name": "r²SCAN+rVV10 on a slab", "program": "dft"}, "notes": ["The cut leaves half of one plane on each side, and a face that ends in a whole plane can have very different values.", "The cut breaks 4.7 Ag–Te (2.80 to 2.84 Å), 3.6 Ge–Te (2.61 to 2.64 Å) and 1.2 Hg–Te (2.80 Å) bonds per nm², for the two new faces together.", "The slab's two sides differ, so its energy and stress are their means, and any pair of numbers is in the order of the terminations.", "The slab is bare and stoichiometric. A learned potential (PET-OMat) chose its cut and starting positions, from which r²SCAN+rVV10 relaxed it, with its middle held.", "The values leave out spin–orbit coupling.", "The remaining notes are on the crystal's structure and ground state.", "r²SCAN+rVV10 puts Cu's and Ag's filled d levels too high, so such a compound's gap is typically 0.6 to 1.1 eV too narrow, and can close."], "caution": "Some of these results are doubtful; see the notes after them.", "structure": {"cell": {"a": 8.753, "b": 8.765, "c": 7.413, "beta": 125.43}, "sites": [["Ag", "4b", 0, 0.217, 0], ["Hg", "2a", 0.4256, 0, 0.5103], ["Ge", "2a", 0.9636, 0, 0.5453], ["Te", "2a", 0.3332, 0, 0.8138], ["Te", "4b", 0.3771, 0.2689, 0.2792], ["S", "2a", 0.8436, 0, 0.7389]], "relaxed_in": "r²SCAN+rVV10", "starting_structure": "a calculated one from the Open Quantum Materials Database", "slab": {"atoms": 48, "thickness_A": 16.5, "surface_cell": {"a": 7.46, "b": 11.56, "gamma": 102.0}}}, "values": {"mean_surface_energy_J_per_m2": null, "ionisation_energy_eV": null, "electron_affinity_eV": null}, "ground_state": {"method": "r²SCAN+rVV10", "program": "dft", "energy_above_hull_meV_per_atom": 37, "magnetic_order": "none"}, "notes_on_the_results": {"notes": ["More than 3.5 Å below the face, neighbouring atoms move 0.6 Å against each other as the slab relaxes, so it may no longer be a piece of this crystal. So its figures are unreliable, and none is given as a value."], "on_the_method": {"known_error": "None applies, since it gives no value."}}, "run_times": {"this_property": ["The learned potential PET-OMat, first guess at the structure, which DFT may not use (8 atoms): 13 s on 4 vCPUs (Intel Xeon).", "The learned potential PET-OMat, screening and relaxations of candidate slabs, 4 runs (at most 128 atoms): from 46 s (1 face) to 5.1 min (13 faces) on 16 vCPUs, summing to 8.1 min.", "r²SCAN+rVV10 single point, 29 runs: from 23 s (24 atoms, 9 k-points, cell with vacuum) to 5.9 min (64 atoms, 40 k-points, cell with vacuum) on 16 vCPUs (AMD EPYC), summing to 54 min.", "r²SCAN+rVV10 single point, 3 runs (8 atoms): from 22 s (128 k-points) to 28 s (140 k-points) on 4 vCPUs (AMD EPYC), summing to 76 s.", "r²SCAN+rVV10 relaxation in a fixed cell, 10 runs (cell with vacuum): from 50 s (24 atoms, 9 k-points, 7 steps) to 7.3 min (64 atoms, 18 k-points, 9 steps) on 16 vCPUs (AMD EPYC), summing to 28 min.", "r²SCAN+rVV10 single point with band energies, 4 runs (cell with vacuum): from 68 s (32 atoms, 20 k-points, bands at 20 k-points) to 6.9 min (64 atoms, 36 k-points, bands at 17 k-points) on 16 vCPUs (AMD EPYC), summing to 14 min.", "r²SCAN+rVV10 single point with band energies (8 atoms, 75 k-points, bands at 1 k-point): 18 s on 4 vCPUs (AMD EPYC).", "HSE06 single point with band energies (8 atoms, 75 k-points, bands at 3 k-points): 40 s on 16 vCPUs (AMD EPYC).", "HSE06 single point, 3 runs: from 1.7 min (8 atoms, 75 k-points) to 15 min (24 atoms, 9 k-points, cell with vacuum) on 16 vCPUs (AMD EPYC), summing to 28 min.", "HSE06 single point, 2 runs (48 atoms, cell with vacuum): 48 min (6 k-points) and 71 min (8 k-points) on 32 vCPUs (AMD EPYC).", "Together these used 98 vCPU-hours.", "These runs were for 6 cuts of its faces together."]}}